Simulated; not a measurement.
{"film": "amorphous In–Ga–Zn oxide (In:Ga:Zn = 1:4:1)", "defect": "an oxygen vacancy", "method": "Plane-wave PAW DFT in VASP 6.6.1, with the potentials In_d, Ga_d_GW, Zn, O and H, at 450 eV, in a periodic amorphous cell of about 72 metal atoms, made self-consistent at the one k-point (¼, ¼, ¼). Each run begins with a rough one in PBEsol, which in a charged cell gives a BRMIX warning, as it starts from neutral atoms. Every run is a single point at a structure that r²SCAN relaxed in our DFT code, in a cell that a learned potential had quenched. A defect's structure is a minimum from a search about one site. It needn't be the lowest there, nor its charge the stable one. The cell has one defect for about 100 O, and a uniform background cancels any charge. Its O are matched to the perfect film's by the least movement, which also names any vacant site, and a distance from the defect is from the nearest of that site and its H. r²SCAN and LAK are meta-GGAs, and HSE06 is a screened hybrid. A hyperfine coupling, as ESR or ENDOR sees it, is between the cell's one unpaired electron and a nucleus, with the atoms at rest, scalar relativity and no spin–orbit coupling. It has an isotropic (Fermi contact) part and a dipolar one, and its principal values include both. The core's polarisation is included for O, and left out for the metals. The nuclear g-factors are 5.586 for ¹H, −0.758 for ¹⁷O, 1.231 for ¹¹⁵In, 1.344 for ⁶⁹Ga and 0.350 for ⁶⁷Zn, from PySCF's table. An atom's spin is that within its own sphere, so the atoms' spins add up to less than one, and H's small sphere holds only about 37% of a neutral H atom's. The spread is the share of the atoms over which the spin lies, by the participation ratio of their spins' sizes. The pattern's standard deviation is that in field of all the ESR lines together, resolved splittings included, from the couplings of all the cell's In, Ga and H, taken as those isotopes, over all directions, at a g of 2 and in a much greater field. It isn't one line's width, and where one nucleus gives most of it, ESR may see separate lines. In, Ga and Zn count as bonded to O within 2.65, 2.35 and 2.5 Å, and to H within 2.45, 2.2 and 2.25, and H to O within 1.3.", "film's_making": "The film is modelled by 8 cubic, periodic and stoichiometric cells of 174 atoms, with no surface and no hydrogen of their own. A learned potential cooled each from a melt, at 10 K/ps from 1,900 to 700 K, at no pressure. r²SCAN relaxed the cells to zero pressure, though a cube keeps a shear stress of about 1 GPa, and aged them: it put a vacancy (neutral, and +2) or a proton at each O, or a hydride beside each metal atom, relaxed, undid that and relaxed again, and kept any form that was over 0.04 eV lower with no O–O or metal–metal bond. A wider search can still find lower ones. A sputtered or ALD film isn't made so, and its structure may differ.", "known_errors": "Such a form is almost never the stable one, and many sites have none. Of about 2,100, 99% lay over the mean of the two neighbouring charges in HSE06, and a neutral H atom by 1.7 to 3.2 eV. In eight small radicals in r²SCAN, each element's largest principal values were on average within 3% of those of PySCF with all electrons. In another, whose spin lies in a p orbital of O, r²SCAN's isotropic part there was 50% too large, and HSE06's 4%. At a Zn with spin in its d shell, the core's term that is left out can exceed the isotropic coupling. In six defects' cells in r²SCAN, four k-points moved the largest isotropic coupling by at most 3%, though in three the gap closed, so a larger cell, which wasn't tried, might not hold the electron so. LAK's and HSE06's values are at r²SCAN's structure, and would differ at their own. No second code has repeated a film.", "lab_check": "Against the largest principal values at ten nuclei, of interstitial Zn in ZnSe, H in CaF₂, muonium in MgO and the radicals ZnH, GaO and InO, HSE06's median miss was 5%, with eight within 30%, which passes our bars of 15% and three quarters. r²SCAN's was 5%, and LAK's 6%. But the only Ga and In among them, in GaO and InO, were 46 and 68% too small in HSE06, 30 and 44% in r²SCAN, and 10 and 12% in LAK. We found no measured coupling of a vacancy, or in a film.", "series": "Hyperfine couplings: oxygen vacancies in amorphous In–Ga–Zn oxide (In:Ga:Zn = 1:4:1)", "cell": {"name": "cell 8, site 169, from a later search", "atoms_with_no_defect": "In12 Ga48 Zn12 O102", "side_Å": 12.8, "film's_density_g/cm³": 5.53}, "charge": "+1", "metals_about_the_vacant_site_in_the_perfect_film": "InGa2Zn", "atoms_within_4_Å_of_the_defect_or_described_below,_by_their_numbers_in_this_cell,_xyz_in_Å": "the vacant site: 0.00 0.00 0.00; In 5: -0.96 -1.11 1.54; Ga 58: -2.14 -0.51 -0.89; Zn 62: 2.43 -0.96 -0.44; O 171: -2.06 1.33 -1.26; Ga 36: 0.48 2.76 0.39; O 149: 0.48 2.42 -1.46; O 95: -1.09 2.44 1.31; O 97: -1.43 -2.12 -1.51; O 165: 2.70 0.86 -1.06; O 92: 2.53 -0.91 1.44; O 124: 1.79 2.04 1.44; O 85: 0.34 -2.92 0.95; O 125: 1.66 -2.15 -1.65; Zn 71: 1.68 0.51 2.68; O 155: 0.49 -1.12 3.02; O 83: -3.01 -1.07 0.71; Ga 39: -0.73 1.70 -2.76; O 104: -2.11 0.25 2.94; In 9: 0.12 -3.53 -1.06; Ga 22: 1.79 -2.48 2.21; Ga 45: 3.28 1.88 0.36; O 127: -1.46 0.23 -3.55; Ga 51: 2.22 1.83 -2.58; In 1: -4.16 0.18 2.15; Ga 29: -2.27 -2.96 -2.94", "electrons": "one more than O²⁻, OH⁻, H⁻ and H₂ need", "spin's_spread": {"r²SCAN": 0.039, "LAK": 0.037, "HSE06": 0.032}, "atom_with_the_most_spin_in_its_sphere": {"r²SCAN": "In 5", "LAK": "In 5", "HSE06": "In 5"}, "nuclei,_which_are_any_H_and_the_atoms_with_the_most_spin_or_contact_density": [{"nucleus": "¹¹⁵In of atom 5", "neighbours": "O at 2.08, 2.21, 2.25, 2.27 and 2.30 Å; nearest metal Ga at 2.76 Å", "from_the_defect_Å": 2.13, "in_the_perfect_film": "O at 2.11, 2.12, 2.14, 2.25, 2.27 and 2.28 Å; nearest metal Ga at 2.90 Å", "moved_from_there_Å": 0.23, "spin_in_s,_p_and_d": {"r²SCAN": "0.116 0.079 0.009", "LAK": "0.123 0.087 0.006", "HSE06": "0.139 0.081 0.010"}, "isotropic_coupling_MHz": {"r²SCAN": 3638, "LAK": 3669, "HSE06": 3937}, "principal_values_MHz": {"r²SCAN": [3551, 3555, 3808], "LAK": [3575, 3579, 3853], "HSE06": [3842, 3847, 4121]}}, {"nucleus": "¹⁷O of atom 83", "neighbours_(and_how_many_O_each_metal_has)": "Ga at 1.91 Å (4 O), Ga at 2.16 Å (5 O), In at 2.21 Å (5 O), In at 2.23 Å (6 O)", "from_the_defect_Å": 3.27, "in_the_perfect_film": "Ga at 1.87 Å (4 O), Ga at 1.95 Å (5 O), In at 2.14 Å (6 O), In at 2.50 Å (6 O)", "moved_from_there_Å": 0.77, "spin_in_s,_p_and_d": {"r²SCAN": "0.010 0.097 0.000", "LAK": "0.010 0.099 0.000", "HSE06": "0.011 0.100 0.000"}, "isotropic_coupling_MHz": {"r²SCAN": -93, "LAK": -95, "HSE06": -96}, "principal_values_MHz": {"r²SCAN": [-73, -74, -132], "LAK": [-77, -77, -132], "HSE06": [-75, -75, -137]}}, {"nucleus": "⁶⁹Ga of atom 58", "neighbours": "O at 1.87, 1.88, 1.91 and 1.93 Å; nearest metal In at 2.76 Å", "from_the_defect_Å": 2.37, "in_the_perfect_film": "O at 1.88, 1.92, 1.95, 1.97 and 1.99 Å; nearest metal Ga at 2.79 Å", "moved_from_there_Å": 0.8, "spin_in_s,_p_and_d": {"r²SCAN": "0.018 0.022 0.013", "LAK": "0.017 0.021 0.013", "HSE06": "0.017 0.023 0.014"}, "isotropic_coupling_MHz": {"r²SCAN": 338, "LAK": 321, "HSE06": 317}, "principal_values_MHz": {"r²SCAN": [313, 319, 382], "LAK": [293, 299, 371], "HSE06": [292, 297, 362]}}, {"nucleus": "¹⁷O of atom 85", "neighbours_(and_how_many_O_each_metal_has)": "Ga at 1.97 Å (6 O), Ga at 2.00 Å (5 O), In at 2.11 Å (6 O), In at 2.30 Å (5 O)", "from_the_defect_Å": 3.09, "in_the_perfect_film": "Ga at 1.92 Å (6 O), Ga at 2.04 Å (5 O), In at 2.12 Å (6 O), In at 2.28 Å (6 O)", "moved_from_there_Å": 0.04, "spin_in_s,_p_and_d": {"r²SCAN": "0.005 0.036 0.000", "LAK": "0.004 0.039 0.000", "HSE06": "0.005 0.036 0.000"}, "isotropic_coupling_MHz": {"r²SCAN": -40.8, "LAK": -41.5, "HSE06": -41.7}, "principal_values_MHz": {"r²SCAN": [-33.6, -33.7, -55.3], "LAK": [-34.3, -34.4, -56.0], "HSE06": [-34.3, -34.3, -56.6]}}, {"nucleus": "⁶⁹Ga of atom 29", "neighbours": "O at 1.81, 1.85, 1.86 and 1.92 Å; nearest metal Ga at 2.90 Å", "from_the_defect_Å": 4.75, "in_the_perfect_film": "O at 1.84, 1.85, 1.88, 1.99 and 2.23 Å; nearest metal Ga at 2.92 Å", "moved_from_there_Å": 0.21, "spin_in_s,_p_and_d": {"r²SCAN": "0.005 0.004 0.000", "LAK": "0.005 0.004 0.000", "HSE06": "0.004 0.004 0.000"}, "isotropic_coupling_MHz": {"r²SCAN": 98, "LAK": 96, "HSE06": 85}, "principal_values_MHz": {"r²SCAN": [96, 96, 104], "LAK": [93, 93, 102], "HSE06": [83, 83, 90]}}, {"nucleus": "¹¹⁵In of atom 1", "neighbours": "O at 2.11, 2.20, 2.20, 2.23, 2.24 and 2.33 Å; nearest metal Ga at 3.26 Å", "from_the_defect_Å": 4.68, "in_the_perfect_film": "O at 2.10, 2.13, 2.21, 2.26, 2.37 and 2.50 Å; nearest metal Ga at 3.16 Å", "moved_from_there_Å": 0.07, "spin_in_s,_p_and_d": {"r²SCAN": "0.003 0.000 0.000", "LAK": "0.003 -0.001 0.000", "HSE06": "0.003 0.000 0.000"}, "isotropic_coupling_MHz": {"r²SCAN": 102, "LAK": 75, "HSE06": 87}, "principal_values_MHz": {"r²SCAN": [102, 102, 103], "LAK": [75, 75, 76], "HSE06": [87, 87, 88]}}], "ESR_pattern's_standard_deviation_mT": {"whole": {"r²SCAN": 374.1, "LAK": 377.1, "HSE06": 404.5}, "without_the_nucleus_that_adds_most": {"r²SCAN": 20.0, "LAK": 16.9, "HSE06": 17.4}}, "run_times": ["r²SCAN single point with spin, and hyperfine couplings, in VASP (173 atoms): 2,194 s on 16 vCPUs (AMD EPYC).", "LAK single point with spin, and hyperfine couplings, in VASP (173 atoms): 2,425 s on 16 vCPUs (AMD EPYC).", "HSE06 single point with spin, and hyperfine couplings, in VASP (173 atoms): 3,271 s on 32 vCPUs (AMD EPYC)."]}